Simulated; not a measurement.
{"formula": "AgAsS", "space_group": "Pnma", "property": "surface energy and band edges", "of": {"face": "(0 1 0)", "termination": "half a plane of AgAsS, with AgAsS at 1.93 Å beneath it as cut"}, "method": {"name": "r²SCAN on a slab, with HSE06 for the band edges that are marked so", "program": "dft", "known_error": "In our tests on ten faces, ionisation energies were on average 0.4 eV off in HSE06 and 0.8 in r²SCAN, and up to 1.1 and 1.7 too low (MgO), and seven faces' affinities 0.3 and 0.4 eV off on average, and up to 0.9 and 1.2; the surface energy is untested."}, "notes": ["The band edges given are the crystal's own.", "Broken As–As bonds may be left dangling, and a face that rebonds can have a far lower energy and other band edges.", "The surface stress is rough: in our test on one face of a metal, it went from 0.8 to 1.9 N/m with the mesh and the thickness.", "The cut leaves half of one plane on each side, and a face that ends in a whole plane can have very different values.", "The cut breaks 5.5 Ag–S (2.55 Å), 2.7 Ag–As (2.59 Å) and 2.7 As–As (2.54 Å) bonds per nm², for the two new faces together.", "The slab is bare and stoichiometric. A learned potential (PET-OMat) chose its cut and starting positions, from which r²SCAN relaxed it, with its middle held. A reconstruction may have been missed.", "The remaining notes are on the crystal's structure and ground state.", "r²SCAN puts Cu's and Ag's filled d levels too high, so such a compound's gap is typically 0.6 to 1.1 eV too narrow, and can close."], "caution": "Some of these results are doubtful; see the notes after them.", "values": {"surface_energy_J_per_m2": 0.46, "ionisation_energy_eV": 4.7, "electron_affinity_eV": 4.59, "ionisation_energy_hse06_eV": 4.85, "electron_affinity_hse06_eV": 4.25, "work_function_eV": 4.9, "gap_at_face_eV": 0.0, "tensile_surface_stress_averaged_over_directions_N_per_m": 0.5, "outer_atoms_move_out_from_slab_middle_A": {"Ag": -0.99, "As": -0.33, "S": 0.08}}, "structure": {"cell": {"a": 12.029, "b": 3.863, "c": 6.048}, "sites": [["Ag", "4c", 0.1651, 0.25, 0.066], ["As", "4c", 0.0105, 0.25, 0.3648], ["S", "4c", 0.3431, 0.25, 0.2902]], "relaxed_in": "r²SCAN", "starting_structure": "a calculated one from the Materials Project", "slab": {"atoms": 60, "thickness_A": 19.3, "surface_cell": {"a": 6.05, "b": 12.03, "gamma": 90.0}}}, "ground_state": {"method": "r²SCAN", "program": "dft", "energy_above_hull_meV_per_atom": 17, "magnetic_order": "none"}, "notes_on_the_results": {"notes": ["Relaxing moves Ag atoms by up to 1.3 Å, so the values are of a face that has rearranged, and may no longer end as it was cut.", "The face has states of its own at the Fermi level. Moments or a larger reconstruction could open a gap and lower the energy.", "In the slab's middle the Fermi level lies 0.2 eV under the crystal's gap. In a thick crystal, charge would pass between the face and the inside and bend the bands, so the ionisation energy and the affinity may be too low by about as much.", "HSE06 was run on a mesh that is coarse for a slab with no gap, so its band edges are less sure.", "Another cut of this face gives 0.4 J/m²."]}, "run_times": {"this_property": ["The learned potential PET-OMat, first guess at the structure, which DFT may not use (12 atoms): 12 s on 4 vCPUs (AMD EPYC).", "The learned potential PET-OMat, screening and relaxations of candidate slabs, 3 runs (at most 128 atoms): from 1.8 min (1 face) to 6.3 min (13 faces) on 16 vCPUs (AMD EPYC), summing to 10 min.", "r²SCAN relaxation in a fixed cell (12 atoms, 24 k-points, cell with vacuum, 6 steps): 29 s on 4 vCPUs (AMD EPYC).", "r²SCAN relaxation in a fixed cell, 12 runs (cell with vacuum): from 23 s (24 atoms, 30 k-points, 2 steps) to 2.3 min (60 atoms, 18 k-points, 7 steps) on 16 vCPUs (AMD EPYC), summing to 11 min.", "r²SCAN single point, 5 runs: from 13 s (12 atoms, 15 k-points, cell with vacuum) to 49 s (24 atoms, 40 k-points, cell with vacuum) on 4 vCPUs (AMD EPYC), summing to 2.4 min.", "r²SCAN single point, 11 runs: from 14 s (36 atoms, 8 k-points, cell with vacuum) to 1.9 min (60 atoms, 45 k-points, cell with vacuum) on 16 vCPUs (AMD EPYC), summing to 8.5 min.", "r²SCAN single point with band energies, 3 runs (cell with vacuum): from 31 s (24 atoms, 40 k-points, bands at 26 k-points) to 3.1 min (60 atoms, 45 k-points, bands at 14 k-points) on 16 vCPUs (AMD EPYC), summing to 5.3 min.", "r²SCAN single point with band energies (12 atoms, 64 k-points, bands at 1 k-point): 11 s on 4 vCPUs (AMD EPYC).", "HSE06 single point with band energies, 2 runs (12 atoms, 64 k-points): 25 s (bands at 1 k-point) and 32 s (bands at 4 k-points) on 16 vCPUs (AMD EPYC).", "HSE06 single point, 5 runs: from 20 s (12 atoms, 15 k-points, cell with vacuum) to 4.7 min (36 atoms, 8 k-points, cell with vacuum) on 16 vCPUs (AMD EPYC), summing to 11 min.", "Together these used 13 vCPU-hours.", "These runs were for 5 cuts of its faces together."]}}